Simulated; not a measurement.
{"formula": "TiRh4Zn3", "space_group": "P4/mmm", "property": "electric field gradients and quadrupole couplings", "method": {"name": "r²SCAN", "program": "dft", "known_error": "In our tests on 74 crystals, 83 quadrupole couplings of various elements lay typically 10% from the measured ones, and within 25% four times in five, though small ones can be far off."}, "notes": ["The gradients are for atoms at rest. Vzz is the tensor's principal value of largest size. A coupling is the size of eQVzz/h, for the isotope's tabulated quadrupole moment Q (Stone, IAEA, INDC(NDS)-0833, 2021). A site's number counts its element's sites in the structure's order."], "caution": "Some of these results are doubtful; see the notes after them.", "values": {"sites": {"Ti": {"Vzz_1e21_V_per_m2": -0.18, "asymmetry": 0.0, "isotope": "49Ti", "quadrupole_coupling_size_MHz": 1.05, "highest_NQR_line_MHz": 0.224}, "Rh": {"Vzz_1e21_V_per_m2": -2.91, "asymmetry": 0.89}, "Zn1": {"Vzz_1e21_V_per_m2": -0.19, "asymmetry": 0.0, "Vzz_axis": "along c", "isotope": "67Zn", "quadrupole_coupling_size_MHz": 0.555, "highest_NQR_line_MHz": 0.166}, "Zn2": {"Vzz_1e21_V_per_m2": 0.45, "asymmetry": 0.0, "Vzz_axis": "along c", "isotope": "67Zn", "quadrupole_coupling_size_MHz": 1.32, "highest_NQR_line_MHz": 0.396}, "Zn3": {"Vzz_1e21_V_per_m2": 0.41, "asymmetry": 0.0, "Vzz_axis": "along c", "isotope": "67Zn", "quadrupole_coupling_size_MHz": 1.21, "highest_NQR_line_MHz": 0.364}}}, "structure": {"cell": {"a": 4.241, "c": 6.018}, "sites": [["Ti", "1a", 0, 0, 0], ["Rh", "4i", 0, 0.5, 0.2514], ["Zn", "1b", 0, 0, 0.5], ["Zn", "1c", 0.5, 0.5, 0], ["Zn", "1d", 0.5, 0.5, 0.5]], "relaxed_in": "r²SCAN", "starting_structure": "a calculated one from the Open Quantum Materials Database"}, "ground_state": {"method": "r²SCAN", "program": "dft", "energy_above_hull_meV_per_atom": 0, "magnetic_order": "none"}, "notes_on_the_results": {"notes": ["At Ti and Rh, a coarser mesh of k-points may change the gradient by up to a quarter, or by 0.04 × 10²¹ V/m² where it is small.", "Where the asymmetry is near 1, Vzz's sign and axis say little."]}, "run_times": {"this_property": ["r²SCAN single point with electric field gradients (8 atoms, 3,528 k-points): 16 s on 16 vCPUs (AMD EPYC).", "r²SCAN single point with electric field gradients (8 atoms, 1,694 k-points): 31 s on 4 vCPUs (AMD EPYC).", "Together these used 6.3 vCPU-minutes."]}}